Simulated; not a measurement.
{"formula": "MoNi9Sn2", "space_group": "P4/mmm", "property": "relaxed structure and formation energy", "method": {"name": "r²SCAN", "program": "dft", "known_error": "On alloys and other crystals with few anions or none in our tests, it missed measured formation enthalpies by 0.05 eV per atom and volumes by 1.5% on average. Its competing phases and elements may have used any of our builds. Put on one zero, their energies agreed within 0.13 meV per atom in nine of ten, but about one magnetic run in fifty ended in another state."}, "notes": ["A learned potential took the relaxation's first steps, and DFT finished it. No distortion of lower symmetry was looked for, except any that an order of spins or orbitals brings, so the crystal may be unstable against one.", "The values with spin–orbit coupling rest on a further run, with no atom moved and the spins started along c. All the others leave it out.", "The hull is built from a list of measured and predicted phases of these elements, in the same method. Most of those were relaxed by a learned potential and then loosely by DFT, which in a few left the potential's cell as it was.", "In our tests the cohesive energies of 22 transition metals missed by 0.4 eV per atom on average, and a compound carries its elements' errors in proportion.", "The states at the Fermi level are averaged over about 0.1 eV.", "A label such as Ni1 counts that element's sites, in the structure's order.", "The formation energy is relative to bcc Mo, ferromagnetic fcc Ni and grey Sn.", "Our list of phases has no other structure of this formula, so none was compared.", "r²SCAN puts grey tin, the reference for Sn, about 0.1 eV per atom too far below white tin, the metal (against the real difference in Mehl et al., arXiv:2010.07168). So a metal's formation energy can be about 0.1 eV too high for each Sn atom, as our fit to measured intermetallics also finds, with a wide scatter. That changes its energy above the hull only where elemental Sn is a competing phase."], "caution": "Some of these results are doubtful; see the notes after them.", "values": {"formation_energy_eV_per_atom": -0.074, "energy_above_hull_meV_per_atom": 34, "cohesive_energy_eV_per_atom": 4.58, "band_gap_eV": 0.0, "states_at_fermi_level_per_eV_per_atom": 0.79, "unenhanced_sommerfeld_coefficient_mJ_per_K2_per_mol_of_atoms": 1.87, "density_g_per_cm3": 9.74, "volume_Å3_per_atom": 12.24, "magnetic_order": "ferromagnetic", "kind_of_order_is_decided_in_this_method": false, "net_moment_μB_per_formula_unit": 0.8, "formation_energy_with_spin_orbit_eV_per_atom": -0.074, "band_gap_with_spin_orbit_eV": 0.0, "states_at_fermi_level_with_spin_orbit_per_eV_per_atom": 0.8, "dimensions_of_bonding": 3, "is_polar": false, "nearest_neighbours_Å": {"Mo–Ni": 2.51, "Ni–Ni": 2.51, "Ni–Sn": 2.59}, "neighbours": {"Mo": "12 Ni (8 at 2.51 and 4 at 2.59 Å) [cuboctahedron]", "Ni1": "8 Ni at 2.51 Å and 4 Mo at 2.59 Å [cuboctahedron]", "Ni2": "8 Ni (4 at 2.59 and 4 at 2.63 Å) and 4 Sn at 2.60 Å [cuboctahedron]", "Ni3": "4 Sn at 2.59 Å and 8 Ni (4 at 2.62 and 4 at 2.63 Å) [cuboctahedron]", "Ni4": "2 Mo at 2.51 Å, 8 Ni (2 at 2.51, 4 at 2.59 and 2 at 2.62 Å) and 2 Sn at 2.66 Å [cuboctahedron]", "Sn": "12 Ni (4 at 2.59, 4 at 2.60 and 4 at 2.66 Å) [cuboctahedron]"}, "shortest_distances_of_other_pairs_Å": {"Mo–Sn": 3.64, "Mo–Mo": 3.66, "Sn–Sn": 3.66}, "lowest_mixture_of_other_formulas": [{"formula": "Ni3Sn2", "space_group": "Pnma", "share_of_atoms": 0.417, "formation_energy_eV_per_atom": -0.215, "structure_is_from": "the Materials Project"}, {"formula": "MoNi3", "space_group": "Pmmn", "share_of_atoms": 0.333, "formation_energy_eV_per_atom": -0.054, "structure_is_from": "the Materials Project"}, {"formula": "Ni", "share_of_atoms": 0.25}], "energy_above_that_mixture_meV_per_atom": 34}, "structure": {"cell": {"a": 3.66, "c": 10.964}, "sites": [["Mo", "1a", 0, 0, 0], ["Ni", "1c", 0.5, 0.5, 0], ["Ni", "2e", 0, 0.5, 0.5], ["Ni", "2h", 0.5, 0.5, 0.328], ["Ni", "4i", 0, 0.5, 0.1564], ["Sn", "2g", 0, 0, 0.3321]], "relaxed_in": "r²SCAN", "before_relaxation": {"source": "a calculated one from the Alexandria database", "space_group": "P4/mmm", "cell": {"a": 3.699, "c": 11.112}, "sites": [["Mo", "1a", 0, 0, 0], ["Ni", "1c", 0.5, 0.5, 0], ["Ni", "2e", 0, 0.5, 0.5], ["Ni", "2h", 0.5, 0.5, 0.3272], ["Ni", "4i", 0, 0.5, 0.1561], ["Sn", "2g", 0, 0, 0.3325]]}}, "notes_on_the_results": {"notes": ["The magnetic order is undecided, since the lowest states are too close to rank with confidence. DFT often gives a metal weak moments that the real one lacks, so this one's may not be real."]}, "run_times": {"relaxation_and_ground_state": ["The learned potential PET-OMat, first guess at the structure, which DFT may not use (12 atoms): 10 s on 4 vCPUs (AMD EPYC).", "r²SCAN single point, 3 runs (12 atoms): from 14 s (256 k-points, light settings) to 40 s (72 k-points, spin-polarised) on 4 vCPUs (Intel Xeon), summing to 78 s.", "r²SCAN single point, 9 runs (spin-polarised): from 15 s (24 atoms, 128 k-points, light settings) to 95 s (48 atoms, 64 k-points, light settings) on 16 vCPUs (AMD EPYC), summing to 4.8 min.", "r²SCAN relaxation (12 atoms, 256 k-points, spin-polarised, 5 steps): 12 s on 16 vCPUs (AMD EPYC).", "r²SCAN single point with band energies (12 atoms, 784 k-points, bands at 156 k-points, spin-polarised): 31 s on 16 vCPUs (AMD EPYC).", "r²SCAN single point with density of states (12 atoms, 128 k-points, 1,024-point k-mesh for the density of states, spin-polarised): 28 s on 16 vCPUs (AMD EPYC).", "r²SCAN+SOC single point with density of states (12 atoms, 128 k-points, 1,024-point k-mesh for the density of states): 38 s on 16 vCPUs (AMD EPYC).", "Together these used 1.9 vCPU-hours."]}}